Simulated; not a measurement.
{"film": "amorphous In–Sc oxide (In:Sc = 5:1)", "atoms_in_a_cell": {"In": 50, "Sc": 10, "O": 90}, "method": "Plane-wave PAW calculations in our DFT code, on periodic amorphous cells of 52 to 72 metal atoms, which a learned potential quenched and r²SCAN relaxed. The other methods are single points there, and the nuclei are at rest. DD-PBE0 has 1/ε∞ of exact exchange, and HISS is a double range-separated hybrid. DD-RSH-CAM has Thomas and Fermi's range here, counting any filled outer d shells, which isn't fitted to ε(q) as the published method's is. In the gaps that share is 0.246 and that range 1.26 Å⁻¹, while for ε∞ DD-PBE0's share is 1.11 over r²SCAN's ε∞ of the cell. The structures are from the one k-point (¼, ¼, ¼), and the levels and masses from a 2×2×2 mesh that includes Γ. Permittivities are by perturbation theory, with the field on a shifted 2×2×2 mesh in r²SCAN, and at that one k-point in DD-PBE0, which lowered a hybrid's ε∞ by 1% in a cell of InGaZnO₄. The middle of the smooth cutoff is at 540 eV, or 510 in the hybrids and 570 in TASK, and the ageing's trials were at 330.", "film's_making": "The film is modelled by 6 cubic and periodic cells of 150 atoms, with no surface and no hydrogen of their own. They're fully oxidised (In at +3, Sc at +3), so no cation dopes them, and they have no carriers. A learned potential cooled each from a melt, at 30 K/ps from 1,900 to 700 K, at no pressure. Its cations began mixed at random, and cells so small can't show whether they would separate. 2 more of this film's cells were dropped for beginning to crystallise. r²SCAN relaxed the cells to zero pressure, though a cube keeps a shear stress, mostly of 1 to 2 GPa, and aged them: it put a vacancy (neutral, and +2) or a proton at each O, or a hydride beside each metal atom, relaxed, undid that and relaxed again, and kept forms that were over 0.04 eV lower with no O–O or metal–metal bond. A wider search can still find lower ones. A sputtered or ALD film isn't made so, and its structure may differ.", "definitions": "The gap is from the highest filled level to the lowest empty one. The former is a localised tail state, so it isn't a Tauc gap. An edge's zero is the electrostatic potential within 0.5 Å of the O nuclei, less the free atom's, as a mean. It depends on the PAW datasets, so only changes between films in one method mean anything. Those aren't band offsets, since the zero moves with O's neighbours, as a core level does. The mass is the mean of three at the conduction band's minimum, with no carriers. The ions' part is harmonic and at fixed strain, and one soft mode can raise it greatly, so a film's is its cells' median. A metal atom is bonded to each O within 2.65 Å for In and 2.7 Å for Sc. The number of atoms that a state is spread over is the inverse of the sum of their shares' squares. Bragg strength is the mean of the three largest |⟨exp(ik·r)⟩|², and crystal-like atoms are counted by Steinhardt's q₆, each for the more ordered of the cations and the anions. A cell that passed 0.35 or 25% was dropped.", "known_errors": "The following tests are of the same methods in amorphous In–Ga–Zn oxides, and not in this film. In one cell of InGaZnO₄, Γ alone gave gaps within 0.05 eV (1.1%) of this mesh's in r²SCAN, TASK, HSE06, PBE0, DD-RSH-CAM and G₀W₀, and finer meshes raised r²SCAN's ε∞ by 0.4%. G₀W₀'s gap there, at Γ, was 21% wider from HSE06 than from r²SCAN. Before any ageing, eight cells of InGaZnO₄ that were three times as large had mean gaps at Γ 11 ± 4% narrower in r²SCAN and 7 ± 2% in HSE06 than eight of 168 atoms (with standard errors). So the gap isn't converged in size, probably since a larger cell holds a deeper tail state. In r²SCAN those cells were 1.3 ± 0.8% denser, and their mean bonds 0.1 to 0.2% longer. For ten cells drawn at random across the films, r²SCAN in VASP (at 600 eV, with its own PAW datasets) gave gaps at Γ 1.2 to 2.7% narrower than our DFT code's, and pressures of 0.8 to 1.1 GPa, which our DFT code's stiffnesses turn into 0.8 to 1.2% more volume. With harder datasets, at 750 eV and Γ alone, one of them had −0.6 GPa.", "lab_check": "Measured amorphous oxides with Sn, Si or Mg were compared with the nearest of our films, or with a mean of two. Films with W, Al, Hf or any other added cation weren't checked, nor were any masses, edges or permittivities. Four densities, of In–Si and In–Sn oxides, were 7.2% off in r²SCAN (root mean square), and their changes by 60% of the measured ones, which misses our bars of 5 and 50%. In–Si's three were 5 to 9% too high and In–Sn's 4% too low, but they were measured in different ways. With no bar set, ours were 16 and 21% denser than an ALD Sn–Zn oxide and SnO₂ from solution. The peaks of nine In–O, Sn–O and Zn–O bond lengths were 0.8% off (root mean square), within our bar of 2%. Against six measured gaps of oxides with Sn or Mg, HSE06's were 17 to 45% too narrow (31% on average), which misses our bar of 15%, r²SCAN's 63% and TASK's 36%, while DD-RSH-CAM's were on average 18% too wide. HISS's and DD-PBE0's were 12 and 15% off, either way (root mean squares). No method gave the changes from film to film better than guessing none, though the papers' ways of reading a gap differ by about as much as their films do. A measured gap is an extrapolated onset, which leaves out the tail states that set these.", "cell": 4, "structure_in_r²SCAN": {"cube's_side_Å": 12.5214, "positions_Å": ["In 7.954 8.473 9.241", "In 9.969 3.297 3.427", "In 11.550 8.535 10.484", "In 8.312 3.095 12.498", "In 1.744 3.055 7.250", "In 2.507 3.578 0.836", "In 10.555 7.787 7.189", "In 3.335 1.076 9.222", "In 1.732 9.025 7.429", "In 11.534 6.287 3.757", "In 10.280 5.393 10.114", "In 8.752 0.379 5.708", "In 9.577 11.370 9.194", "In 4.831 10.567 8.017", "In 12.309 8.503 1.164", "In 9.370 2.623 8.901", "In 5.301 9.429 11.639", "In 0.835 8.874 4.276", "In 4.112 3.384 4.143", "In 3.447 9.503 1.818", "In 10.926 4.264 6.363", "In 9.082 12.424 2.396", "In 4.902 1.058 6.327", "In 1.894 5.805 6.037", "In 11.402 10.758 6.060", "In 6.564 8.068 2.639", "In 0.804 2.720 4.217", "In 9.673 6.041 1.106", "In 8.802 9.564 0.169", "In 4.903 5.142 6.749", "In 2.791 6.391 2.809", "In 2.190 11.884 5.953", "In 11.654 2.017 1.011", "In 9.679 9.579 3.806", "In 2.141 9.344 11.254", "In 0.836 11.387 9.129", "In 2.016 12.484 12.358", "In 12.358 12.284 3.185", "In 5.780 11.237 4.274", "In 3.120 0.615 2.836", "In 7.620 9.238 6.116", "In 7.793 0.135 11.529", "In 11.502 1.090 7.372", "In 3.734 4.298 9.750", "In 4.215 7.432 9.064", "In 0.261 2.697 10.647", "In 7.655 5.442 8.212", "In 6.471 1.700 2.635", "In 7.122 6.764 11.905", "In 0.917 6.004 9.035", "Sc 3.915 6.380 12.207", "Sc 0.212 5.733 12.405", "Sc 5.003 2.353 12.118", "Sc 7.241 3.236 5.694", "Sc 6.536 1.662 9.070", "Sc 4.247 8.263 5.259", "Sc 11.444 11.573 12.007", "Sc 5.368 11.630 1.131", "Sc 8.350 6.084 4.695", "Sc 6.123 4.916 2.034", "O 10.066 3.375 1.314", "O 6.799 12.161 2.627", "O 6.818 1.954 11.126", "O 12.399 1.000 11.863", "O 1.947 2.793 9.403", "O 9.766 2.122 6.783", "O 9.809 9.406 6.003", "O 4.771 1.040 1.283", "O 8.910 10.375 2.059", "O 6.419 3.469 3.753", "O 4.604 8.537 7.301", "O 5.075 3.195 6.084", "O 0.875 9.287 9.474", "O 10.058 11.973 7.209", "O 11.444 8.518 3.292", "O 1.676 0.717 4.465", "O 11.871 6.409 1.622", "O 9.924 9.264 9.184", "O 10.518 6.357 5.668", "O 1.496 8.845 2.261", "O 7.912 5.109 0.426", "O 5.163 0.150 8.478", "O 10.920 9.396 12.379", "O 4.474 11.535 5.947", "O 6.979 9.963 8.085", "O 2.200 7.097 7.780", "O 2.150 5.755 0.870", "O 2.595 10.876 7.807", "O 9.519 3.507 10.815", "O 7.413 8.903 11.222", "O 11.756 1.835 3.116", "O 11.488 7.012 8.995", "O 1.415 0.001 1.814", "O 5.752 9.511 1.320", "O 6.341 3.112 1.020", "O 5.322 7.283 10.893", "O 6.968 5.278 6.198", "O 8.235 6.426 10.028", "O 9.787 4.708 8.165", "O 5.936 9.151 4.655", "O 5.442 5.673 8.684", "O 0.481 10.903 4.633", "O 2.518 9.232 5.442", "O 8.670 1.517 3.768", "O 0.436 3.596 0.224", "O 6.792 6.167 3.413", "O 4.105 11.206 2.930", "O 0.002 2.473 6.243", "O 11.779 4.239 4.300", "O 3.422 8.329 0.002", "O 8.368 1.094 0.777", "O 8.381 0.602 9.425", "O 7.679 11.175 5.206", "O 3.851 6.269 5.360", "O 7.378 3.303 8.318", "O 1.155 6.667 4.219", "O 3.091 4.592 7.750", "O 0.292 11.996 7.172", "O 10.403 11.676 4.229", "O 4.104 4.770 2.585", "O 9.609 5.588 3.103", "O 8.273 8.129 4.228", "O 4.754 2.487 9.802", "O 9.020 4.075 5.141", "O 5.541 6.504 0.890", "O 11.027 12.371 1.413", "O 9.329 11.276 11.455", "O 6.991 1.317 6.424", "O 4.052 7.968 3.149", "O 11.502 11.566 9.951", "O 6.162 11.446 11.818", "O 2.292 3.848 5.221", "O 12.470 4.838 10.458", "O 2.412 2.691 2.717", "O 0.361 4.961 7.243", "O 3.566 10.963 0.184", "O 4.138 4.267 11.931", "O 2.807 6.168 10.265", "O 8.281 7.721 1.052", "O 0.750 10.695 12.074", "O 0.608 7.739 11.777", "O 11.446 2.117 9.141", "O 2.918 1.884 12.117", "O 4.700 1.292 4.128", "O 2.881 1.233 7.130", "O 10.711 6.431 11.837", "O 2.236 12.290 10.272", "O 12.385 8.841 6.483", "O 8.320 7.475 7.382", "O 3.996 9.493 9.918"], "greatest_shear_stress_from_being_held_cubic_GPa": 2.2}, "network_in_r²SCAN": {"percent_of_atoms_by_their_number_of_bonds": {"In": {"4": 2, "5": 34, "6": 58, "7": 6}, "Sc": {"5": 20, "6": 80}, "O": {"3": 22, "4": 76, "5": 2}}, "bonds'_quartiles_Å": {"In–O": [2.117, 2.17, 2.25], "Sc–O": [2.06, 2.126, 2.175]}, "percent_of_linked_polyhedra_that_share": {"a corner": 64, "an edge": 34, "a face": 1}, "radius_of_a_cell's_widest_void_to_the_nuclei_Å": 2.5, "Bragg_strength": 0.28, "percent_of_crystal-like_atoms": 0, "mean_Bader_charges_e": {"In": 1.93, "Sc": 2.1, "O": -1.3}}, "edge_states_in_HSE06": {"highest_filled": {"atoms_that_it_is_spread_over": 7, "percent_on": {"In": 5, "Sc": 1, "O": 94}}, "lowest_empty": {"atoms_that_it_is_spread_over": 133, "percent_on": {"In": 42, "Sc": 3, "O": 55}}}, "warnings_on_these_values": ["permittivities: soft_polar_mode", "DD-PBE0's ε∞: coarse_field_mesh"], "values": {"gap, in eV": {"r²SCAN": 1.44, "TASK": 2.35, "HSE06": 2.35, "HISS": 3.24, "DD-PBE0": 3.01, "DD-RSH-CAM": 3.69}, "valence edge against a reference at the O atoms, in eV": {"r²SCAN": -10.52, "TASK": -11.08, "HSE06": -11.2, "HISS": -12.24, "DD-PBE0": -11.58, "DD-RSH-CAM": -12.32}, "conduction edge against a reference at the O atoms, in eV": {"r²SCAN": -9.08, "TASK": -8.73, "HSE06": -8.85, "HISS": -9.01, "DD-PBE0": -8.57, "DD-RSH-CAM": -8.63}, "electron's effective mass, in m₀": {"r²SCAN": 0.253, "TASK": 0.303, "HSE06": 0.266}, "optical permittivity ε∞": {"r²SCAN": 4.48, "DD-PBE0": 4.07}, "ions' part of the static permittivity": {"r²SCAN": 17.9}, "density, in g/cm³": {"r²SCAN": 6.45}, "mean In–O bond, in Å": {"r²SCAN": 2.194}, "mean Sc–O bond, in Å": {"r²SCAN": 2.137}, "mean number of bonds of In": {"r²SCAN": 5.68}, "mean number of bonds of Sc": {"r²SCAN": 5.8}, "mean number of bonds of O": {"r²SCAN": 3.8}}, "ageing_in_r²SCAN": {"trials": 330, "distinct_lower_forms_found,_summed_over_their_rounds": 0, "lower_forms_taken": 0, "each_cell's_fall_in_energy_eV": [0.0], "like_trials_afterwards_at_random_sites": 24, "falls_of_over_0.04_eV_in_those": []}, "note_on_the_runs": "A run of the ageing, or of its test, holds up to about 50 relaxations, of which only the longest gives the steps and atoms below. A figure in a warning there is one run's.", "run_times": ["anneals by molecular dynamics, and relaxations with a learned potential, and not DFT, 3 runs (150 atoms): 81 to 878 s each on one shared H100.", "r²SCAN relaxation of the atoms and the volume, in our DFT code (150 atoms): 59 s on 16 vCPUs (AMD EPYC).", "rough r²SCAN relaxations that age the cell, in our DFT code, 110 runs (149 to 151 atoms): 217 to 1,273 s each on 8 vCPUs (AMD EPYC, Intel Xeon).", "permittivities by perturbation theory, in r²SCAN and then DD-PBE0, in our DFT code (150 atoms): 68 s on one H100.", "single points in r²SCAN, TASK, HSE06, HISS, DD-PBE0, DD-RSH-CAM, with the search for lower states, in our DFT code (150 atoms): 159 s on one H100.", "effective masses by perturbation theory, in r²SCAN, TASK and HSE06, in our DFT code (150 atoms): 20 s on one H100.", "r²SCAN relaxations that test the cell's ageing, in our DFT code (149 atoms): 2,255 s on 16 vCPUs (Intel Xeon)."]}